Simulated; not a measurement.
{"formula": "SiS", "space_group": "Cmc2_1", "property": "large polarons", "method": {"name": "r²SCAN+rVV10, by Fröhlich's model and Feynman's solution of it, from the band masses, the Born charges and the vibrations at Γ, with the response to a field in r²SCAN", "program": "dft", "known_error": "In our tests on six simple semiconductors and halides, the electrons' coupling lay within 20% of the value that follows from measurements in five (listed by Devreese, arXiv:cond-mat/0004497) and was half of it in CuCl (whose measured phonon we took from memory), and holes, edges of d or f bands and compounds of Pb, Bi or Po weren't tested."}, "notes": ["Masses are in electron masses, at the polar phonons' energy from each band edge, and α is the Fröhlich coupling. The model leaves out short-range forces, which can trap a carrier whatever its α.", "Here k is in the reciprocal vectors of the cell that is given."], "caution": "Some of these results are doubtful; see the notes after them.", "values": {"electron_frohlich_coupling": null, "electron_polaron_binding_meV": null, "electron_polaron_mass_m_e": null, "hole_frohlich_coupling": null, "hole_polaron_binding_meV": null, "hole_polaron_mass_m_e": null, "mean_longitudinal_polar_phonon_meV": null}, "structure": {"cell": {"a": 3.315, "b": 13.579, "c": 3.934}, "sites": [["Si", "4a", 0, 0.0483, 0], ["S", "4a", 0, 0.3506, 0.4758]], "relaxed_in": "r²SCAN+rVV10", "starting_structure": "a calculated one from the Alexandria database"}, "ground_state": {"method": "r²SCAN+rVV10", "program": "dft", "energy_above_hull_meV_per_atom": 76, "magnetic_order": "none"}, "notes_on_the_results": {"notes": ["A polar vibration is so soft that the coupling depends on small errors in the forces. The lowest polar one lies at 53 cm⁻¹, and its kinetic energy is 53% Si and 47% S. Adding (2.5 meV)² to the square of each vibration's energy changes the coupling by more than our limit of 8%.", "ε∞ is 7.10 and ε₀ is 9.46, and 1/ε∞ − 1/ε₀, as a mean over directions, is 0.0318. The longitudinal polar modes that screen most lie between 7 and 66 meV. One mean stands for them only roughly. Of all this, only ε∞ counts as a value.", "Electrons, at Γ: the conductivity mass is 0.31, and α uses ⟨√m⟩² = 0.42. Summed over the polar modes, α is 0.54, and with a mean phonon of 23 meV the length √(ħ/2mω) is 19.9 Å. The polaron is bound by 12.5 meV, and its mass is 0.36. With the band's anisotropy, the coupling is taken to add to the polaron's mass as α = 0.91 would in a round band. By direction and band, the masses run from about 0.13 to 2.2 or more, so one mass stands for them only roughly. None of these numbers for the electrons counts as a value, since they rest on that soft vibration.", "Holes, at the zone-boundary point k = (0, 1, 0): the conductivity mass is 0.46, and α uses ⟨√m⟩² = 0.70. Summed over the polar modes, α is 0.69, and with a mean phonon of 26 meV the length √(ħ/2mω) is 14.4 Å. The polaron is bound by 18.2 meV, and its mass is 0.59. With the band's anisotropy, the coupling is taken to add to the polaron's mass as α = 1.28 would in a round band. By direction and band, the masses run from about 0.18 to 5.7 or more, so one mass stands for them only roughly. None of these numbers for the holes counts as a value, since they rest on that soft vibration.", "With so narrow a calculated gap, ε∞ and a light band's mass can be far off, and the polarons' values with them.", "The remaining notes are on the crystal's structure and ground state.", "In r²SCAN+rVV10, a gap as narrow as this crystal's is often half the real one, or less."]}, "run_times": {"this_property": ["r²SCAN+rVV10 finite-difference Γ-point phonons with their ground state (4 atoms, 450 k-points): 23 s on 16 vCPUs (AMD EPYC).", "r²SCAN DFPT permittivity and Born charges with their ground state (4 atoms, 450 k-points, further k-points of its own for the field's response): 18 s on 16 vCPUs (AMD EPYC).", "r²SCAN+rVV10 single point with band energies, 4 runs (4 atoms, 280 k-points): from 6 s (bands at 7 k-points) to 10 s (bands at 56 k-points) on 4 vCPUs (AMD EPYC), summing to 31 s.", "Together these used 13 vCPU-minutes."]}}